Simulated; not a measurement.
{"formula": "K3SnSe3", "space_group": "P2_1/c", "property": "Mössbauer parameters", "of": {"nucleus": "119Sn"}, "method": {"name": "r²SCAN+rVV10", "program": "dft", "known_error": "In our tests its isomer shifts missed 27 measured ones by 0.12 mm/s on average, and its splittings were typically a quarter off, and too large for tin(II)."}, "notes": ["The parameters are for atoms at rest. Velocities are for the γ ray of 23.87 keV. The splitting has the sign of eQVzz, for the excited level's tabulated quadrupole moment Q of −132 mb (Stone, IAEA, INDC(NDS)-0833, 2021).", "The isomer shift is against CaSnO₃ or SnO₂, from the density at the nucleus by a straight line that is fitted to the measured shifts of 27 sites. How well it ranks similar crystals hasn't been tested.", "Spin–orbit coupling is left out, which can move the gradients at and beside Sn. In our tests it moved some heavy elements' by next to nothing, and Bi's in Bi₂Se₃ by over half.", "The remaining notes are on the crystal's structure and ground state.", "The gap in r²SCAN+rVV10 is typically 20 to 30% too narrow, by our tests."], "caution": "The crystal's structure or ground state is in some doubt; see the notes after the results.", "values": {"sites": {"Sn": {"isomer_shift_mm_per_s": 1.66, "quadrupole_splitting_mm_per_s": 0.44, "Vzz_1e21_V_per_m2": -5.28, "asymmetry": 0.17, "Vzz_axis": "towards a neighbouring Sn"}}}, "structure": {"cell": {"a": 9.016, "b": 12.736, "c": 8.868, "beta": 115.48}, "sites": [["K", "4e", -0.0001, 0.1632, 0.0144], ["K", "4e", 0.2267, 0.5692, 0.2112], ["K", "4e", 0.4376, 0.2112, 0.8138], ["Sn", "4e", 0.3402, 0.5078, 0.8705], ["Se", "4e", 0.1699, 0.1296, 0.4312], ["Se", "4e", 0.2426, 0.6928, 0.8781], ["Se", "4e", 0.3457, 0.0301, 0.0933]], "relaxed_in": "r²SCAN+rVV10", "starting_structure": "a calculated one from the Materials Project"}, "ground_state": {"method": "r²SCAN+rVV10", "program": "dft", "energy_above_hull_meV_per_atom": 0, "magnetic_order": "none"}, "notes_on_the_results": {"notes": ["By Löwdin's projections, Sn's valence shell holds 1.28 s and 2.27 p electrons, of which the p orbital along the axis of Vzz holds 0.85 electrons, and the two across it 0.71 each on average. These counts move charge from anions to cations, so they compare only between sites with like neighbours, and to about 0.03 electron. In our tests an imbalance of under 0.2 electron followed the gradient poorly. In a few test crystals an s electron was worth about +3.6 mm/s of shift, and a p electron −0.4.", "The remaining notes are on the crystal's structure and ground state.", "Learned potentials relaxed some other structures of this formula and put them higher, and DFT didn't calculate them, so one may still be lower."]}, "run_times": {"this_property": ["r²SCAN+rVV10 single point with electric field gradients (28 atoms, 48 k-points): 29 s on 16 vCPUs (AMD EPYC).", "r²SCAN+rVV10 single point (28 atoms, 48 k-points): 45 s on 16 vCPUs (AMD EPYC).", "Together these used 20 vCPU-minutes."]}}